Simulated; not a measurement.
{"formula": "TlBiSe2", "space_group": "R-3m", "property": "band gap under pressure", "method": {"name": "r²SCAN+rVV10, from cells of slightly less and more volume with the shape and atoms relaxed, at 0 K", "program": "dft", "known_error": "In our tests of r²SCAN on nine mostly stiff crystals without moments, the gap's dE/d ln V was on average 1.0 eV from the measured one and its dE/dP 7 meV per GPa, though a soft crystal's error per GPa can be many times that."}, "notes": ["The remaining notes are on the crystal's structure and ground state.", "The ground state's two gaps alone don't show whether spin–orbit coupling has inverted the bands.", "Without spin–orbit coupling, the gap in r²SCAN+rVV10 of a compound of Pb, Bi or Po can be far wider than the real one, as it is in PbTe and Bi₂Te₃.", "With spin–orbit coupling a gap in r²SCAN+rVV10 is usually too narrow, unless the bands are inverted, so it needn't be nearer the real one than the gap without."], "caution": "Some of these results are doubtful; see the notes after them.", "structure": {"cell": {"a": 4.248, "c": 22.634}, "sites": [["Tl", "3a", 0, 0, 0], ["Bi", "3b", 0, 0, 0.5], ["Se", "6c", 0, 0, 0.2396]], "relaxed_in": "r²SCAN+rVV10", "starting_structure": "a calculated one from the Materials Project"}, "values": {"gap_slope_with_pressure_meV_per_GPa": -87.2, "gap_slope_with_log_volume_eV": 3.77, "least_direct_gap_slope_with_log_volume_eV": 3.77, "hydrostatic_bulk_modulus_GPa": 43.2}, "measured": ["Measured: bulk modulus 35.1 GPa (powder, equation of state under pressure)."], "ground_state": {"method": "r²SCAN+rVV10", "program": "dft", "energy_above_hull_meV_per_atom": 0, "band_gap_eV": 0.34, "band_gap_with_spin_orbit_eV": 0.18, "magnetic_order": "none"}, "notes_on_the_results": {"notes": ["With 1% less and more volume (steps of 0.01 in ln V), and the shape and atoms relaxed, the pressure changes by +0.44 and −0.42 GPa, which is a bulk modulus of 43.2 GPa. Each 1% of volume changes a by 0.29% and c by 0.43%.", "The r²SCAN+rVV10 gap changes by −38 meV when squeezed and by +37 meV when stretched, so dE/d ln V is 3.77 eV and dE/dP is −87.2 meV per GPa.", "The gap stays direct, so the least direct gap has nearly the same slope.", "Spin–orbit coupling may invert the bands, and these values, which leave it out, could then be far off."]}, "run_times": {"this_property": ["r²SCAN+rVV10 relaxation in a fixed cell, 5 runs (4 atoms, 392 k-points): from 8 s (1 step) to 13 s (2 steps) on 4 vCPUs (AMD EPYC), summing to 54 s.", "r²SCAN+rVV10 single point with band energies, 3 runs (4 atoms, 242 k-points, bands at 39 k-points): 7 to 8 s each on 4 vCPUs (AMD EPYC), summing to 22 s.", "Together these used 5.1 vCPU-minutes."]}}